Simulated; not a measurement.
{"formula": "Nb7As4", "space_group": "C2/m", "property": "plasma frequency and Fermi velocity", "method": {"name": "r²SCAN", "program": "The DFT code and BoltzTraP2 26.3.1", "known_error": "In our tests on 28 metals, its plasma frequencies missed the measured ones by 13% in the median and were mostly too high, most of all in the magnets Fe and FeSn, at 1.7 and 2.6 times the measured."}, "notes": ["BoltzTraP2 interpolated the bands from 3371 irreducible k-points. The sums over the Fermi surface are at 300 K, without spin–orbit coupling. The plasma frequency is Drude's, unscreened. All electrons are taken to have one mean free path λ, which isn't calculated. Correlations that make electrons heavier are left out."], "structure": {"cell": {"a": 15.432, "b": 3.534, "c": 14.225, "beta": 104.82}, "sites": [["Nb", "2a", 0, 0, 0], ["Nb", "2d", 0, 0.5, 0.5], ["Nb", "4i", 0.0001, 0, 0.6616], ["Nb", "4i", 0.1789, 0, 0.5453], ["Nb", "4i", 0.1952, 0, 0.309], ["Nb", "4i", 0.2111, 0, 0.799], ["Nb", "4i", 0.334, 0, 0.0292], ["Nb", "4i", 0.4302, 0, 0.8267], ["As", "4i", 0.0637, 0, 0.848], ["As", "4i", 0.1736, 0, 0.1096], ["As", "4i", 0.3712, 0, 0.334], ["As", "4i", 0.3708, 0, 0.5984]], "relaxed_in": "r²SCAN", "starting_structure": "a calculated one from the Materials Project"}, "values": {"plasma_frequency_eV": 2.56, "rms_fermi_velocity_1e5_m_per_s": 2.79, "resistivity_times_mean_free_path_1e-16_ohm_m2": 22.8, "lowest_plasma_frequency_eV": 2.22, "highest_plasma_frequency_eV": 3.01, "resistivity_times_mean_free_path_along_best_axis_1e-16_ohm_m2": 17.3, "resistivity_times_mean_free_path_along_worst_axis_1e-16_ohm_m2": 29.0}, "ground_state": {"method": "r²SCAN", "program": "dft", "energy_above_hull_meV_per_atom": 8, "magnetic_order": "none"}, "notes_on_the_results": {"notes": ["The plasma frequency is 3.01 eV at 17° from the normal to the bc plane, 2.39 along b and 2.22 at 17° from c, with a root mean square of 2.56. On their own k-mesh, these sums have 0.55 states per eV and atom at the Fermi level.", "The resistivity times λ is 17.3 × 10⁻¹⁶ Ω m² at 19° from the normal to the bc plane, 25.4 along b and 29.0 at 19° from c, with a harmonic mean of 22.8."]}, "run_times": {"this_property": ["r²SCAN single point with band energies, 13 runs (22 atoms, 144 k-points): from 26 s (bands at 64 k-points) to 1.9 min (bands at 843 k-points) on 16 vCPUs (AMD EPYC), summing to 17 min.", "BoltzTraP2, band interpolation and Boltzmann transport, 4 runs (22 atoms, 12 bands): from 3 s (64 irreducible k-points) to 10 s (1,226 irreducible k-points) on 4 vCPUs (AMD EPYC), summing to 19 s.", "BoltzTraP2, band interpolation and Boltzmann transport (22 atoms, 12 bands, 3,371 irreducible k-points): 54 s on 32 vCPUs (AMD EPYC).", "Together these used 5.0 vCPU-hours."]}}